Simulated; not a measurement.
{"formula": "RbTaOCl4", "space_group": "C2", "property": "effective masses", "method": {"name": "r²SCAN+rVV10 without spin–orbit coupling or phonons, as the bare bands' conductivity masses, averaged over each edge's carriers at 300 K", "program": "The DFT code and BoltzTraP2 26.3.1", "known_error": "In our tests against HSE06 with spin–orbit coupling, r²SCAN's mean masses were 8% off for the electrons of 12 semiconductors and 13% off for the holes of nine, which were mostly too light."}, "notes": ["A carrier's mass is the harmonic mean over directions.", "The distance to the next band is the least at one k-point, among the states within 0.1 eV of the edge.", "Spin–orbit coupling on its heavy atoms can change the masses markedly.", "Coordinates of k are in the reciprocal axes of the conventional cell.", "The remaining notes are on the crystal's structure and ground state.", "The gap of a halide in r²SCAN+rVV10 is typically 25 to 35% too narrow, by our tests."], "caution": "The crystal's structure or ground state is in some doubt; see the notes after the results.", "values": {"electron_mass_mₑ": 2.0, "electron_masses_by_direction_mₑ": {"at 9° from c": 0.9, "along b": 4.0, "at 9° from the normal to the bc plane": 6.4}, "electron_density_of_states_mass_mₑ": 2.4, "effective_density_of_conduction_states_at_300_K_per_cm3": 9.4e+19, "conduction_bottom_at": "zone-boundary point k = (1, 0, 0)", "distance_to_the_next_conduction_band_eV": 0.31, "hole_mass_mₑ": 2.4, "hole_masses_by_direction_mₑ": {"at 4° from a": 1.2, "along b": 5.0, "at 4° from the normal to the ab plane": 5.4}, "hole_density_of_states_mass_mₑ": 5.4, "effective_density_of_valence_states_at_300_K_per_cm3": 3.1e+20, "valence_top_at": "near k = (1, 0.33, 0)", "distance_to_the_next_valence_band_eV": 0.03}, "structure": {"cell": {"a": 12.192, "b": 3.919, "c": 7.52, "beta": 109.09}, "sites": [["Rb", "2a", 0, 0, 0], ["Ta", "2b", 0, 0.4596, 0.5], ["O", "2b", 0, 0.9954, 0.5], ["Cl", "4c", 0.1414, 0.5042, 0.3459], ["Cl", "4c", 0.1495, 0.5031, 0.7997]], "relaxed_in": "r²SCAN+rVV10", "starting_structure": "a calculated one from the Open Quantum Materials Database"}, "ground_state": {"method": "r²SCAN+rVV10", "program": "dft", "energy_above_hull_meV_per_atom": 13, "magnetic_order": "none"}, "notes_on_the_results": {"notes": ["The remaining notes are on the crystal's structure and ground state.", "The crystal's strongest bonds, judged by their lengths, formed layers before its relaxation, and now form a three-dimensional network."]}, "run_times": {"this_property": ["r²SCAN+rVV10 single point with band energies, 2 runs (7 atoms, 60 k-points): 7 s (bands at 1 k-point) and 13 s (bands at 112 k-points) on 4 vCPUs (AMD EPYC).", "r²SCAN+rVV10 single point with band energies, 4 runs (7 atoms, 60 k-points): from 6 s (bands at 264 k-points) to 9 s (bands at 320 k-points) on 16 vCPUs (AMD EPYC), summing to 31 s.", "BoltzTraP2, band interpolation and Boltzmann transport (7 atoms, 8 bands, 638 irreducible k-points): 12 s on 4 vCPUs (AMD EPYC).", "Together these used 10 vCPU-minutes."]}}